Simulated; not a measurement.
{"formula": "V2Zn2Ga", "space_group": "Cmcm", "property": "relaxed structure and formation energy", "method": {"name": "r²SCAN", "program": "dft", "known_error": "On magnetic metals in our tests, it missed measured formation enthalpies by 0.08 eV per atom and volumes by 2% on average. Its competing phases and elements may have used any of our builds. Put on one zero, their energies agreed within 0.13 meV per atom in nine of ten, but about one magnetic run in fifty ended in another state."}, "notes": ["A learned potential took the relaxation's first steps, and DFT finished it. No distortion of lower symmetry was looked for, except any that an order of spins or orbitals brings, so the crystal may be unstable against one.", "The hull is built from a list of measured and predicted phases of these elements, in the same method. Most of those were relaxed by a learned potential and then loosely by DFT, which in a few left the potential's cell as it was.", "In our tests the cohesive energies of 22 transition metals missed by 0.4 eV per atom on average, and a compound carries its elements' errors in proportion.", "The states at the Fermi level are averaged over about 0.1 eV.", "A label such as V1 counts that element's sites, in the structure's order.", "The formation energy is relative to bcc V, hcp Zn and α-Ga.", "Our list of phases has no other structure of this formula, so none was compared."], "caution": "Some of these results are doubtful; see the notes after them.", "structure": {"cell": {"a": 4.196, "b": 20.728, "c": 3.254}, "sites": [["V", "4c", 0, 0.1466, 0.25], ["V", "4c", 0, 0.7597, 0.25], ["Zn", "4c", 0, 0.5548, 0.25], ["Zn", "4c", 0, 0.9533, 0.25], ["Ga", "4c", 0, 0.3399, 0.25]], "relaxed_in": "r²SCAN", "before_relaxation": {"source": "a calculated one from the Alexandria database", "space_group": "Cmcm", "cell": {"a": 4.173, "b": 20.713, "c": 3.299}, "sites": [["V", "4c", 0, 0.149, 0.25], ["V", "4c", 0, 0.7591, 0.25], ["Zn", "4c", 0, 0.5548, 0.25], ["Zn", "4c", 0, 0.9518, 0.25], ["Ga", "4c", 0, 0.34, 0.25]]}}, "values": {"formation_energy_eV_per_atom": -0.141, "energy_above_hull_meV_per_atom": 53, "cohesive_energy_eV_per_atom": 3.17, "band_gap_eV": 0.0, "states_at_fermi_level_per_eV_per_atom": 0.38, "unenhanced_sommerfeld_coefficient_mJ_per_K2_per_mol_of_atoms": 0.9, "density_g_per_cm3": 7.1, "volume_Å3_per_atom": 14.15, "magnetic_order": "antiferromagnetic", "kind_of_order_is_decided_in_this_method": true, "net_moment_μB_per_formula_unit": 0.0, "dimensions_of_bonding": 3, "is_polar": false, "nearest_neighbours_Å": {"V–V": 2.53, "Zn–Zn": 2.53, "V–Ga": 2.63}, "neighbours": {"V1": "6 V (2 at 2.53, 2 at 3.15 and 2 at 3.25 Å), 4 Zn (2 at 2.63 and 2 at 2.83 Å) and 4 Ga at 2.67 Å", "V2": "10 V (6 at 2.53 to 2.69 and 4 at 3.15 to 3.25 Å) and 4 Ga (2 at 2.63 and 2 at 2.68 Å)", "Zn1": "8 Zn (4 at 2.66, 2 at 2.79 and 2 at 2.97 Å), 2 Ga at 2.72 Å and 2 V at 2.83 Å", "Zn2": "8 Zn (2 at 2.53, 4 at 2.66 and 2 at 2.97 Å), 2 V at 2.63 Å and 2 Ga at 3.15 Å", "Ga": "8 V (2 at 2.63, 4 at 2.67 and 2 at 2.68 Å) and 4 Zn (2 at 2.72 and 2 at 3.15 Å)"}, "shortest_distances_of_other_pairs_Å": {"Ga–Ga": 3.25}, "lowest_mixture_of_other_formulas": [{"formula": "VZn3", "space_group": "Pm-3m", "share_of_atoms": 0.533, "formation_energy_eV_per_atom": -0.106, "structure_is_from": "the Materials Project"}, {"formula": "VGa", "space_group": "P4/mmm", "share_of_atoms": 0.333, "formation_energy_eV_per_atom": -0.301, "structure_is_by_analogy": true}, {"formula": "V3Ga", "space_group": "Fm-3m", "share_of_atoms": 0.133, "formation_energy_eV_per_atom": -0.278, "structure_is_from": "our own calculations"}], "energy_above_that_mixture_meV_per_atom": 53}, "notes_on_the_results": {"notes": ["Only some starts reach its moments, and DFT often gives such a metal moments that the real one lacks, so this one's may not be real."]}, "run_times": {"relaxation_and_ground_state": ["The learned potential PET-OMat, first guess at the structure, which DFT may not use (10 atoms): 15 s on 4 vCPUs (Intel Xeon).", "r²SCAN single point, 13 runs (10 atoms): from 12 s (320 k-points, light settings) to 43 s (288 k-points, spin-polarised, light settings) on 4 vCPUs (AMD EPYC), summing to 5.0 min.", "r²SCAN single point, 10 runs (spin-polarised): from 10 s (20 atoms, 144 k-points, light settings) to 36 s (20 atoms, 200 k-points, light settings) on 16 vCPUs (AMD EPYC), summing to 3.9 min.", "r²SCAN relaxation, 6 runs (10 atoms): from 15 s (640 k-points, 6 steps) to 38 s (280 k-points, spin-polarised, 8 steps) on 16 vCPUs (AMD EPYC), summing to 3.0 min.", "r²SCAN single point (10 atoms, 288 k-points, spin-polarised, light settings): 91 s on 4 vCPUs (AMD EPYC).", "r²SCAN single point with band energies (10 atoms, 624 k-points, bands at 271 k-points, spin-polarised): 32 s on 16 vCPUs (AMD EPYC).", "Together these used 2.4 vCPU-hours."]}}